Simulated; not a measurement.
{"material": "amorphous SiO₂/largely crystalline HfO₂ with an oxide layer of 50% La and 50% Lu, at 10.9×10¹⁴ cations/cm²", "family": "thinner and thicker dipole layers between amorphous silica and largely crystalline hafnia", "design": {"dopant": "La", "codopant": "Lu", "share": 50, "cations": 12}, "added_cations_1e14_per_cm2": {"La": 5.44, "Lu": 5.44}, "method": "Learned potentials made this structure. NEP89 quenched the two films, and PET-MAD relaxed them, and then, with every mass set to 25 u, melted the middle of the stack at 5000 K, held it at 3200 K for 4.5 ps, cooled it to 1400 K in 9 ps and then to 100 K, and relaxed it. r²SCAN at 500 eV (PAW, Γ point, dipole correction) then relaxed it for up to 12 steps, towards 0.12 eV/Å. Atoms tagged 0 stayed where the potentials put them, and those tagged 2 moved as one body. The undoped stacks' and crystalline oxides' values were calculated beforehand in the DFT code, with the same PAW files. A threshold shift is the vacuum step of a blank, which is the same stack with a layer of HfO₂, less this stack's. The blank's layer has as many cations as this one. What HSE06 adds to the blank is taken from a blank with eight. No cell was tested for whether bonds still join the silica to the hafnia.", "check_against_measurements": "At this dose the method failed its check. With La, Al and Y, mean shifts from the blank were 0.37 V off, where predicting no shift gives 0.29, though the three came out in the measured order. From the stack with no layer, which wasn't the check's zero, they were 0.20 V off. The measured values were interpolated or scaled from other doses, and the other elements and quantities are unchecked at this one. Measured with La alone, in other stacks: −55 mV for each 10¹⁴/cm² (Suarez-Segovia et al., IEEE Electron Device Letters), and −0.35 V from a cap of unknown dose (Sato et al., VLSI Symposium 2008). No measured shift was compared for Lu.", "limits": "There is no silicon channel, gate metal or fixed charge, and the layer was put at the interface by hand. The potentials have no explicit long-range electrostatics. PET-MAD's energies favour large dipoles more than r²SCAN's do, so it probably exaggerates differences between layers. The slab's free faces can set its gap. The melt's height is fixed by an assumed volume for each oxide, which the added thickness mostly repeats.", "note": "This is one small glass. Its step scatters from glass to glass by 0.6 to 1.2 V, depending on the layer, so only the mean of many is a prediction. A state's shares are as the DFT code divides it among the atoms, and another division would give other shares.", "zero_of_the_shifts": "The blank only adds HfO₂ to HfO₂, which should shift nothing, yet its vacuum step lies 0.41 ± 0.05 V from that of the stack with no layer, for an unknown cause. So the zero of these shifts is unsure by about that much, and those from the blank were mostly more negative than the measured ones.", "threshold_shift_of_all_cells_V": {"mean": -0.626, "standard_error": 0.07, "cells": 127, "mean_from_the_stack_with_no_layer": -0.213}, "r2SCAN": {"vacuum_step_hafnia_less_silica_eV": -1.746, "slab_gap_eV": 3.76, "highest_filled_state_shares": {"Si": 0.0, "O": 0.81, "Hf": 0.01, "La": 0.03, "Lu": 0.16}, "lowest_empty_state_shares": {"Si": 0.0, "O": 0.39, "Hf": 0.61, "La": 0.0, "Lu": 0.0}, "threshold_shift_V": 0.483, "largest_force_left_eV_per_angstrom": 0.089, "dopants": {"La": {"effective_coordination_number": 6.11, "oxygen_bond_angstrom": 2.472, "share_of_its_oxygens_on_Si": 0.6, "share_of_its_oxygens_on_Hf": 0.4}, "Lu": {"effective_coordination_number": 5.72, "oxygen_bond_angstrom": 2.238, "share_of_its_oxygens_on_Si": 0.5, "share_of_its_oxygens_on_Hf": 0.43}}, "Si_O_Si_bridges": 37, "oxygens_on_one_Si": 22, "O_O_bonds": 0}, "structure_from_the_learned_potentials": {"cell_angstrom": [10.5, 10.5, 31.0], "elements": "Si Si O O Si O Si O Si Si O O O O O O Si O O Si O O Si O O O O O Si O O O O Si O O Si Si O O Si O Si Si O O Si Si O O O O O O Si O O O O O O O Si O O Si O Si Si O O Si O O O Hf Hf O Hf Hf O Hf Hf O O O O O O Hf O O O O O O O O O Hf Hf O O O Hf Hf O O O Hf O O O O Hf O Hf O O Hf Hf O Hf Hf Hf Hf O O O O O Hf O Hf O O O O O Hf O O O Hf O O O La O Lu Lu La O O O O O O La O O O La La O Lu La Lu Lu O O Lu O O", "tags": "101011110001111000100001101100000001100111100011101010011100011000010001112212221112122122111221222121121112122221211122121121211122221121211122111111111111111111111111111111", "positions_angstrom": [[9.238, 0.698, 17.873], [3.743, 7.962, 6.362], [9.141, 6.506, 16.296], [6.683, 7.696, 8.257], [6.905, 1.91, 16.834], [1.175, 7.763, 9.739], [8.054, 10.155, 11.14], [2.707, 5.606, 9.434], [7.82, 4.75, 7.415], [2.595, 2.684, 7.691], [5.491, 1.182, 6.528], [5.86, 8.121, 12.865], [7.87, 9.874, 12.797], [8.441, 2.084, 21.634], [6.628, 9.873, 10.354], [7.615, 5.301, 8.933], [2.109, 6.927, 8.671], [10.08, 1.79, 8.527], [6.094, 6.882, 10.603], [6.416, 6.373, 9.141], [4.412, 10.348, 8.49], [3.906, 3.559, 8.01], [4.159, 0.345, 6.954], [8.42, 1.198, 11.157], [8.167, 6.963, 12.366], [9.396, 4.462, 7.251], [6.07, 5.435, 12.654], [4.367, 0.581, 10.989], [6.806, 7.455, 6.645], [1.114, 6.364, 7.539], [6.284, 1.548, 9.024], [2.072, 2.208, 9.127], [2.573, 7.153, 5.51], [4.028, 4.717, 9.131], [5.128, 5.672, 8.478], [0.628, 1.674, 11.131], [10.434, 8.85, 9.528], [6.64, 1.864, 7.459], [7.368, 5.939, 6.389], [6.106, 2.795, 12.564], [0.244, 3.727, 14.376], [9.334, 4.399, 13.882], [1.851, 7.95, 14.822], [9.496, 8.738, 6.717], [3.752, 9.564, 6.062], [1.523, 3.654, 7.018], [6.781, 9.167, 13.801], [0.707, 1.317, 9.589], [4.495, 4.159, 10.697], [0.493, 5.216, 5.322], [5.691, 10.296, 14.218], [6.892, 3.44, 7.182], [10.03, 2.079, 17.527], [9.544, 8.254, 8.278], [1.056, 6.641, 5.947], [9.294, 9.168, 10.649], [0.81, 10.211, 9.311], [0.026, 2.106, 14.437], [3.296, 7.754, 7.926], [2.926, 1.389, 6.8], [8.011, 1.134, 7.062], [0.436, 7.689, 14.098], [5.24, 4.12, 12.261], [10.473, 7.84, 5.764], [5.292, 7.533, 6.029], [9.605, 1.288, 7.033], [10.063, 10.273, 6.652], [5.394, 0.349, 9.764], [0.107, 3.94, 6.314], [7.954, 8.522, 6.175], [10.096, 2.412, 5.925], [6.623, 6.852, 12.12], [0.267, 3.791, 19.946], [8.487, 9.437, 21.509], [1.846, 4.0, 23.861], [8.566, 0.499, 25.243], [7.02, 2.36, 20.149], [4.564, 7.505, 23.668], [3.319, 0.501, 25.253], [5.98, 2.25, 24.142], [2.178, 9.104, 18.177], [1.714, 9.178, 20.044], [1.714, 2.33, 20.025], [9.816, 4.003, 23.657], [0.486, 2.272, 22.011], [9.815, 0.502, 23.661], [4.615, 2.254, 25.619], [5.678, 9.212, 22.002], [4.565, 0.505, 23.665], [0.732, 5.751, 24.143], [7.356, 2.825, 18.132], [7.98, 6.958, 20.704], [5.523, 8.183, 17.327], [9.814, 7.502, 23.658], [1.845, 7.503, 23.863], [5.74, 2.338, 22.005], [9.863, 2.254, 25.617], [7.423, 9.252, 25.667], [7.422, 5.747, 25.672], [7.28, 7.417, 16.852], [5.98, 9.251, 24.145], [8.37, 8.37, 18.11], [0.149, 7.891, 19.9], [2.172, 2.251, 25.678], [9.554, 7.727, 21.579], [9.748, 0.484, 21.472], [3.069, 5.692, 21.851], [2.173, 9.252, 25.677], [0.519, 9.273, 22.045], [3.317, 7.501, 25.255], [7.094, 0.501, 23.851], [4.565, 4.008, 23.667], [1.845, 0.501, 23.865], [3.252, 2.064, 21.327], [0.732, 2.251, 24.146], [5.474, 3.861, 19.862], [6.661, 5.674, 19.955], [5.642, 5.666, 21.931], [9.864, 9.247, 25.617], [8.568, 7.498, 25.244], [9.614, 3.798, 21.602], [7.421, 2.249, 25.666], [4.619, 0.49, 21.592], [4.225, 7.407, 21.522], [0.731, 9.25, 24.146], [1.494, 5.671, 20.18], [7.095, 4.001, 23.852], [3.78, 5.382, 17.04], [0.707, 4.334, 15.82], [0.791, 0.505, 20.092], [7.091, 7.499, 23.859], [3.317, 4.001, 25.254], [9.864, 5.748, 25.614], [8.568, 3.998, 25.242], [0.137, 5.745, 21.818], [2.451, 1.956, 18.265], [4.614, 5.752, 25.629], [7.135, 5.748, 18.026], [2.172, 5.752, 25.674], [4.24, 4.008, 21.526], [3.08, 7.19, 14.069], [8.078, 4.228, 20.379], [4.616, 9.254, 25.623], [5.978, 5.749, 24.15], [10.273, 10.074, 17.334], [0.612, 5.881, 18.423], [7.793, 0.546, 17.062], [9.494, 4.412, 17.597], [2.759, 7.257, 19.93], [3.599, 7.411, 17.756], [4.896, 2.113, 14.607], [2.548, 2.568, 11.926], [3.319, 9.432, 21.231], [2.844, 4.159, 19.839], [4.085, 3.997, 13.402], [8.682, 0.712, 19.473], [1.813, 7.263, 16.31], [5.325, 7.258, 19.863], [3.75, 9.574, 12.971], [2.182, 9.554, 14.868], [5.291, 1.806, 16.887], [7.511, 8.209, 14.896], [8.337, 2.162, 13.187], [1.504, 1.091, 16.141], [3.261, 1.188, 13.577], [9.238, 6.601, 14.116], [6.918, 9.17, 19.696], [3.991, 3.386, 17.767], [0.036, 7.868, 17.558], [1.458, 4.126, 13.382], [7.15, 2.46, 15.318], [2.781, 5.038, 15.079], [3.257, 2.976, 15.777], [5.774, 0.742, 19.955]]}, "structure_after_r2SCAN": {"cell_angstrom": [10.5, 10.5, 31.0], "elements": "Si Si O O Si O Si O Si Si O O O O O O Si O O Si O O Si O O O O O Si O O O O Si O O Si Si O O Si O Si Si O O Si Si O O O O O O Si O O O O O O O Si O O Si O Si Si O O Si O O O Hf Hf O Hf Hf O Hf Hf O O O O O O Hf O O O O O O O O O Hf Hf O O O Hf Hf O O O Hf O O O O Hf O Hf O O Hf Hf O Hf Hf Hf Hf O O O O O Hf O Hf O O O O O Hf O O O Hf O O O La O Lu Lu La O O O O O O La O O O La La O Lu La Lu Lu O O Lu O O", "tags": "101011110001111000100001101100000001100111100011101010011100011000010001112212221112122122111221222121121112122221211122121121211122221121211122111111111111111111111111111111", "positions_angstrom": [[9.478, 0.471, 17.464], [3.743, 7.962, 6.362], [9.348, 6.318, 15.897], [6.683, 7.696, 8.257], [7.174, 1.739, 16.45], [1.193, 7.762, 9.736], [8.074, 10.09, 10.977], [2.712, 5.609, 9.435], [7.82, 4.75, 7.415], [2.595, 2.684, 7.691], [5.491, 1.182, 6.528], [6.036, 8.072, 12.808], [7.95, 9.944, 12.64], [8.6, 1.874, 21.188], [6.607, 9.797, 10.277], [7.615, 5.301, 8.933], [2.109, 6.927, 8.671], [10.08, 1.79, 8.527], [6.014, 6.865, 10.586], [6.416, 6.373, 9.141], [4.412, 10.348, 8.49], [3.906, 3.559, 8.01], [4.159, 0.345, 6.954], [8.49, 1.101, 10.795], [8.276, 6.872, 12.067], [9.396, 4.462, 7.251], [6.207, 5.368, 12.594], [4.408, 0.598, 10.95], [6.806, 7.455, 6.645], [1.114, 6.364, 7.539], [6.284, 1.548, 9.024], [2.072, 2.208, 9.127], [2.573, 7.153, 5.51], [4.028, 4.717, 9.131], [5.128, 5.672, 8.478], [0.596, 1.744, 11.129], [10.456, 8.834, 9.516], [6.64, 1.864, 7.459], [7.368, 5.939, 6.389], [6.303, 2.732, 12.317], [0.485, 3.668, 14.066], [9.571, 4.323, 13.564], [2.084, 7.769, 14.491], [9.496, 8.738, 6.717], [3.752, 9.564, 6.062], [1.523, 3.654, 7.018], [6.955, 9.163, 13.676], [0.685, 1.334, 9.599], [4.565, 4.131, 10.626], [0.493, 5.216, 5.322], [5.833, 10.234, 14.121], [6.892, 3.44, 7.182], [10.278, 1.856, 17.155], [9.544, 8.254, 8.278], [1.056, 6.641, 5.947], [9.308, 9.065, 10.626], [0.811, 10.22, 9.356], [0.321, 2.048, 14.054], [3.296, 7.754, 7.926], [2.926, 1.389, 6.8], [8.011, 1.134, 7.062], [0.654, 7.587, 13.784], [5.407, 4.048, 12.118], [10.473, 7.84, 5.764], [5.292, 7.533, 6.029], [9.605, 1.288, 7.033], [10.063, 10.273, 6.652], [5.419, 0.336, 9.725], [0.107, 3.94, 6.314], [7.954, 8.522, 6.175], [10.096, 2.412, 5.925], [6.712, 6.79, 12.027], [0.415, 3.586, 19.498], [8.634, 9.222, 21.069], [1.963, 3.794, 23.398], [8.683, 0.293, 24.78], [7.183, 2.158, 19.733], [4.681, 7.298, 23.204], [3.436, 0.295, 24.789], [6.097, 2.044, 23.679], [2.5, 8.97, 17.754], [1.882, 8.999, 19.558], [1.867, 2.12, 19.583], [9.934, 3.797, 23.193], [0.632, 2.064, 21.563], [9.932, 0.296, 23.197], [4.732, 2.048, 25.156], [5.807, 8.998, 21.544], [4.682, 0.298, 23.201], [0.85, 5.545, 23.679], [7.626, 2.63, 17.76], [8.12, 6.766, 20.238], [5.816, 8.085, 16.995], [9.931, 7.296, 23.194], [1.962, 7.297, 23.399], [5.885, 2.141, 21.562], [9.98, 2.047, 25.154], [7.54, 9.046, 25.203], [7.54, 5.541, 25.208], [7.496, 7.198, 16.463], [6.097, 9.045, 23.681], [8.574, 8.142, 17.711], [0.304, 7.726, 19.429], [2.289, 2.045, 25.215], [9.705, 7.528, 21.099], [9.895, 0.265, 21.003], [3.216, 5.494, 21.425], [2.29, 9.046, 25.214], [0.664, 9.066, 21.595], [3.434, 7.295, 24.791], [7.212, 0.295, 23.388], [4.682, 3.802, 23.204], [1.962, 0.295, 23.401], [3.401, 1.862, 20.894], [0.849, 2.045, 23.683], [5.629, 3.65, 19.413], [6.807, 5.473, 19.505], [5.78, 5.468, 21.477], [9.981, 9.041, 25.154], [8.686, 7.291, 24.78], [9.768, 3.592, 21.148], [7.539, 2.042, 25.202], [4.757, 0.288, 21.131], [4.359, 7.216, 21.073], [0.848, 9.044, 23.682], [1.646, 5.464, 19.745], [7.212, 3.795, 23.389], [4.088, 5.25, 16.759], [0.92, 4.207, 15.535], [0.958, 0.309, 19.65], [7.209, 7.293, 23.396], [3.434, 3.795, 24.79], [9.981, 5.542, 25.151], [8.685, 3.792, 24.778], [0.283, 5.544, 21.372], [2.714, 1.72, 17.899], [4.732, 5.546, 25.165], [7.317, 5.512, 17.598], [2.289, 5.546, 25.21], [4.382, 3.809, 21.082], [3.305, 7.062, 13.69], [8.197, 4.045, 20.008], [4.734, 9.047, 25.16], [6.095, 5.542, 23.687], [10.508, 9.837, 16.953], [0.767, 5.691, 18.018], [8.039, 0.357, 16.633], [9.671, 4.188, 17.198], [2.89, 7.067, 19.519], [3.9, 7.278, 17.425], [5.134, 1.984, 14.345], [2.677, 2.458, 11.826], [3.463, 9.243, 20.779], [2.999, 3.957, 19.424], [4.279, 3.853, 13.258], [8.874, 0.461, 19.046], [2.078, 7.015, 15.944], [5.434, 7.038, 19.393], [3.935, 9.455, 12.773], [2.405, 9.361, 14.613], [5.559, 1.676, 16.546], [7.806, 8.177, 14.639], [8.631, 2.148, 12.777], [1.802, 0.945, 15.75], [3.383, 1.058, 13.483], [9.451, 6.507, 13.752], [7.067, 8.975, 19.227], [4.228, 3.221, 17.461], [0.216, 7.64, 17.114], [1.686, 4.17, 13.108], [7.433, 2.344, 14.97], [3.0, 4.937, 14.85], [3.456, 2.861, 15.517], [5.934, 0.551, 19.518]]}, "run_times": ["melt and quench of 2 cells with the learned potential PET-MAD, 64 runs (174 atoms): 2,757 to 5,370 s each on 4 vCPUs (AMD EPYC, Intel Xeon).", "r²SCAN relaxation, 128 runs (174 atoms): 119 to 1,285 s each on 16 vCPUs (AMD EPYC, Intel Xeon).", "HSE06 single point, 3 runs (174 atoms): 583 to 1,109 s each on 16 vCPUs (AMD EPYC, Intel Xeon)."]}